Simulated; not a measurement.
{"material": "Tl(0001) on ThO₂(111) (fluorite structure)", "family": "metal films on oxides and halides", "design": {"metal": "Tl(0001)", "substrate": "ThO2(111)"}, "interface": "Tl(0001) on ThO₂(111) (fluorite structure)", "metal_structure": "hcp", "model": "A clean film on a clean face, at 0 K. It is strained to a common cell with at least six of its atoms to a layer, and never to a smaller one or a multiple of that, even where the two lattices match, so it usually meets the face at many different sites. The work of adhesion is the work to part them, or twice the metal's surface energy if that is less. The contact angle follows from it by the Young–Dupré equation.", "method": "r²SCAN+rVV10 with PAW at 450 eV, in the DFT code. The learned potential PET-MAD searched for the face's reconstruction and the film's placing, and DFT relaxed the lowest that it found, with the ceramic's lower half held and the film's outer layers rigid. There is no dipole correction. Each material's crystal and surface energy, and an insulator's band edges, were calculated once beforehand, and aren't among this design's timed runs.", "check_against_measurements": {"summary": "The work of adhesion was compared with published wetting, mostly read at second hand (Harding 1970, Ogino 1973, Li 1992, Gladkikh 2015, and others). Nearly all is of liquid drops, whose works were divided by 0.78, the median ratio of the liquids' measured tensions to the calculated surface energies. On 46 pairs, changes were 0.73 J/m² off, against 0.84 for predicting none, but changes of substrate alone were no better than predicting none, and Fe, Co and Ni on silica came out about 1 J/m² too low. So the least change is supported only for a change of metal. A single contact angle, fitted to all pairs, does better, at 0.60. Pairs that reacted in the laboratory were left out, though some are allowed here, such as Ti on MgO. The angle was not scored, and the height and the barrier are unchecked. Three pairs that were found later, on Y₂O₃ and BaTiO₃, were missed by 0.4 to 0.6 J/m², and leave those figures nearly as they are. Only 16 of the listed crystals were compared, so the rest are unchecked, as are films of Sb, Bi and compounds.", "properties": {"work of adhesion": {"bar": "missed, with an error in a change of 0.73 J/m² where at most 0.45 was allowed, and 73% of signs right where 80% were needed", "least_change_taken_as_resolved": "0.8 J/m²"}}, "failed": {"a work of adhesion's change between two substrates": "an error in a change of 0.68 J/m², against a bar of 0.45 and 0.60 for predicting no change"}}, "work_of_adhesion_J_per_m2": 0.5, "work_to_part_J_per_m2": 0.5, "work_to_part_before_sides_relax_J_per_m2": 0.51, "work_to_part_by_PET_MAD_J_per_m2": 0.22, "given_back_as_sides_relax_J_per_m2": {"film": 0.01, "ceramic": 0.0}, "contact_angle_degrees": 87, "metal_surface_energy_J_per_m2": 0.47, "ceramic_surface_energy_mean_of_both_faces_J_per_m2": 1.17, "first_layer_above_highest_ceramic_atom_angstrom": 2.78, "first_layer_to_nearest_ceramic_atom": {"Tl–O": {"least_angstrom": 2.7, "mean_angstrom": 3.13, "film_atoms": 9, "film_atoms_near_the_least": 3, "near_means_within_angstrom": 0.35}, "Tl–Th": {"least_angstrom": 3.74, "mean_angstrom": 3.87, "film_atoms": 9, "film_atoms_near_the_least": 9, "near_means_within_angstrom": 0.35}}, "in_the_top_angstrom_of_a_cell_of_the_bare_face": "1 O and 1 Th", "area_angstrom2": 94.6, "film_principal_strains": [-0.0014, -0.0014], "angle_as_laid_between_film_shortest_in_plane_bond_and_face_shortest_repeat_degrees": 19.1, "k_mesh": [3, 3, 1], "electron_barrier_with_HSE06_edges_eV": 2.29, "ceramic_HSE06_gap_on_its_mesh_eV": 6.26, "barrier_range_over_the_middle_atoms_eV": 0.15, "barrier_definition": "The bulk's HSE06 conduction edge, lined up on the electrostatic potential at the slab's middle atoms, less the slab's r²SCAN+rVV10 Fermi level. The range is the span of those atoms' line-ups. That span is between single sites of a thin, relaxed slab, and isn't the mean's error. In 173 test designs the innermost atoms alone moved the mean by at most about 0.25 eV.", "bulk_HSE06_and_r2SCAN_edges_seconds_on_16_CPUs": 8, "structure_relaxed_by_PET_MAD": {"cell_angstrom": [[-1.975, 10.264, 0.0], [-7.901, -6.842, 0.0], [0.0, 0.0, 30.303]], "elements": ["O", "O", "O", "O", "O", "O", "O", "Th", "Th", "Th", "Th", "Th", "Th", "Th", "O", "O", "O", "O", "O", "O", "O", "O", "O", "O", "O", "O", "O", "O", "Th", "Th", "Th", "Th", "Th", "Th", "Th", "O", "O", "O", "O", "O", "O", "O", "O", "O", "O", "O", "O", "O", "O", "Th", "Th", "Th", "Th", "Th", "Th", "Th", "O", "O", "O", "O", "O", "O", "O", "Tl", "Tl", "Tl", "Tl", "Tl", "Tl", "Tl", "Tl", "Tl", "Tl", "Tl", "Tl", "Tl", "Tl", "Tl", "Tl", "Tl", "Tl", "Tl", "Tl", "Tl", "Tl", "Tl", "Tl", "Tl", "Tl", "Tl", "Tl", "Tl", "Tl", "Tl", "Tl", "Tl", "Tl", "Tl", "Tl"], "positions_angstrom": [[-3.952, 2.282, 5.5], [-1.977, 5.703, 5.5], [-7.902, 2.282, 5.5], [-1.977, -1.14, 5.5], [-7.902, -4.561, 5.5], [-5.927, -1.14, 5.5], [-5.927, 5.703, 5.5], [-5.928, 1.142, 6.263], [-3.953, 4.563, 6.263], [-1.977, 7.984, 6.263], [-3.953, -2.28, 6.263], [-1.977, 1.142, 6.263], [-7.903, -2.28, 6.263], [-7.903, 4.563, 6.263], [-7.902, -0.0, 7.082], [-5.927, 3.421, 7.082], [-3.952, 6.842, 7.082], [-5.927, -3.421, 7.082], [-3.952, -0.0, 7.082], [-1.977, 3.421, 7.082], [-0.001, -0.0, 7.082], [-5.926, 1.14, 8.637], [-3.951, 4.561, 8.637], [-1.975, 7.982, 8.637], [-3.951, -2.281, 8.637], [-1.975, 1.14, 8.637], [-7.901, -2.281, 8.637], [-7.901, 4.561, 8.637], [-7.901, -0.0, 9.46], [-5.926, 3.421, 9.46], [-3.95, 6.842, 9.46], [-5.926, -3.421, 9.46], [-3.95, -0.0, 9.46], [-1.975, 3.421, 9.46], [0.0, 0.0, 9.46], [-3.953, 2.281, 10.291], [-1.974, 5.704, 10.296], [-7.904, 2.284, 10.298], [-1.979, -1.142, 10.298], [-7.904, -4.56, 10.297], [-5.927, -1.141, 10.298], [-5.93, 5.705, 10.296], [-7.902, 0.002, 11.829], [-5.922, 3.427, 11.827], [-3.953, 6.834, 11.829], [-5.933, -3.421, 11.828], [-3.958, 0.006, 11.828], [-1.986, 3.422, 11.828], [-9.887, 3.425, 11.827], [-3.957, 2.28, 12.661], [-1.969, 5.71, 12.668], [-7.912, 2.288, 12.665], [-1.98, -1.146, 12.668], [-7.905, -4.559, 12.668], [-5.928, -1.139, 12.674], [-5.935, 5.707, 12.669], [-5.938, 1.149, 13.4], [-3.953, 4.564, 13.422], [-1.981, 7.984, 13.382], [-3.96, -2.282, 13.378], [-1.989, 1.135, 13.401], [-7.908, -2.282, 13.391], [-7.913, 4.565, 13.381], [-9.342, 3.214, 16.505], [-4.194, 7.854, 16.461], [-10.825, 10.111, 16.448], [-6.897, 5.487, 16.45], [-5.63, 14.681, 16.254], [-10.088, 6.822, 16.394], [-8.049, 12.189, 16.32], [-4.627, 11.286, 16.307], [-7.398, 8.919, 16.588], [-10.698, 4.747, 19.275], [-5.468, 9.368, 19.304], [-10.079, 1.335, 19.306], [-8.1, 7.015, 19.317], [-4.795, 5.931, 19.271], [-11.414, 8.136, 19.268], [-7.375, 3.604, 19.289], [-6.121, 12.729, 19.263], [-8.806, 10.449, 19.295], [-9.401, 3.225, 22.045], [-4.134, 7.787, 22.045], [-10.718, 10.068, 22.045], [-6.767, 5.506, 22.045], [-5.451, 14.629, 22.045], [-10.06, 6.646, 22.045], [-8.084, 12.348, 22.045], [-4.792, 11.208, 22.045], [-7.426, 8.927, 22.045], [-10.718, 4.746, 24.804], [-5.451, 9.307, 24.804], [-10.06, 1.324, 24.804], [-8.084, 7.026, 24.804], [-4.792, 5.886, 24.804], [-11.376, 8.167, 24.804], [-7.426, 3.605, 24.804], [-6.109, 12.729, 24.804], [-8.743, 10.448, 24.804]]}, "structure_relaxed_by_DFT": {"cell_angstrom": [[-1.975, 10.264, 0.0], [-7.901, -6.842, 0.0], [0.0, 0.0, 30.303]], "elements": ["O", "O", "O", "O", "O", "O", "O", "Th", "Th", "Th", "Th", "Th", "Th", "Th", "O", "O", "O", "O", "O", "O", "O", "O", "O", "O", "O", "O", "O", "O", "Th", "Th", "Th", "Th", "Th", "Th", "Th", "O", "O", "O", "O", "O", "O", "O", "O", "O", "O", "O", "O", "O", "O", "Th", "Th", "Th", "Th", "Th", "Th", "Th", "O", "O", "O", "O", "O", "O", "O", "Tl", "Tl", "Tl", "Tl", "Tl", "Tl", "Tl", "Tl", "Tl", "Tl", "Tl", "Tl", "Tl", "Tl", "Tl", "Tl", "Tl", "Tl", "Tl", "Tl", "Tl", "Tl", "Tl", "Tl", "Tl", "Tl", "Tl", "Tl", "Tl", "Tl", "Tl", "Tl", "Tl", "Tl", "Tl", "Tl"], "positions_angstrom": [[-3.952, 2.282, 5.5], [-1.977, 5.703, 5.5], [-7.902, 2.282, 5.5], [-1.977, -1.14, 5.5], [-7.902, -4.561, 5.5], [-5.927, -1.14, 5.5], [-5.927, 5.703, 5.5], [-5.928, 1.142, 6.263], [-3.953, 4.563, 6.263], [-1.977, 7.984, 6.263], [-3.953, -2.28, 6.263], [-1.977, 1.142, 6.263], [-7.903, -2.28, 6.263], [-7.903, 4.563, 6.263], [-7.902, -0.0, 7.082], [-5.927, 3.421, 7.082], [-3.952, 6.842, 7.082], [-5.927, -3.421, 7.082], [-3.952, -0.0, 7.082], [-1.977, 3.421, 7.082], [-0.001, -0.0, 7.082], [-5.926, 1.14, 8.637], [-3.951, 4.561, 8.637], [-1.975, 7.982, 8.637], [-3.951, -2.281, 8.637], [-1.975, 1.14, 8.637], [-7.901, -2.281, 8.637], [-7.901, 4.561, 8.637], [-7.901, 0.0, 9.46], [-5.926, 3.421, 9.46], [-3.95, 6.842, 9.46], [-5.926, -3.421, 9.46], [-3.95, 0.0, 9.46], [-1.975, 3.421, 9.46], [0.0, 0.0, 9.46], [-3.95, 2.28, 10.28], [-1.97, 5.702, 10.284], [-7.902, 2.283, 10.284], [-1.976, -1.144, 10.285], [-7.902, -4.562, 10.283], [-5.924, -1.141, 10.284], [-5.927, 5.702, 10.282], [-7.893, 0.001, 11.85], [-5.918, 3.422, 11.851], [-3.948, 6.832, 11.849], [-5.926, -3.422, 11.85], [-3.951, 0.006, 11.852], [-1.979, 3.418, 11.852], [-9.881, 3.425, 11.849], [-3.952, 2.278, 12.656], [-1.962, 5.707, 12.664], [-7.908, 2.286, 12.666], [-1.975, -1.152, 12.669], [-7.896, -4.563, 12.668], [-5.923, -1.145, 12.673], [-5.93, 5.708, 12.667], [-5.924, 1.147, 13.428], [-3.944, 4.561, 13.436], [-1.971, 7.982, 13.395], [-3.946, -2.284, 13.401], [-1.977, 1.136, 13.428], [-7.896, -2.282, 13.41], [-7.902, 4.563, 13.405], [-9.417, 3.235, 16.246], [-4.145, 7.753, 16.259], [-10.727, 10.159, 16.236], [-6.872, 5.433, 16.276], [-5.527, 14.653, 16.103], [-10.085, 6.807, 16.253], [-8.044, 12.254, 16.116], [-4.675, 11.23, 16.119], [-7.344, 8.913, 16.369], [-10.743, 4.752, 18.961], [-5.431, 9.321, 18.986], [-10.061, 1.335, 18.975], [-8.103, 7.027, 19.0], [-4.791, 5.878, 18.962], [-11.398, 8.188, 18.964], [-7.436, 3.603, 18.97], [-6.114, 12.733, 18.934], [-8.75, 10.488, 18.973], [-9.408, 3.232, 21.598], [-4.141, 7.793, 21.598], [-10.725, 10.074, 21.598], [-6.775, 5.512, 21.598], [-5.458, 14.636, 21.598], [-10.067, 6.653, 21.598], [-8.092, 12.355, 21.598], [-4.8, 11.215, 21.598], [-7.433, 8.934, 21.598], [-10.725, 4.752, 24.357], [-5.458, 9.314, 24.357], [-10.067, 1.331, 24.357], [-8.092, 7.033, 24.357], [-4.8, 5.893, 24.357], [-11.384, 8.174, 24.357], [-7.433, 3.612, 24.357], [-6.116, 12.735, 24.357], [-8.75, 10.454, 24.357]]}, "run_times": ["search of a film's placings with PET-MAD (99 atoms): 47 s on 16 vCPUs (AMD EPYC).", "r²SCAN+rVV10 relaxation of a slab, 5 runs (36 to 99 atoms): 39 to 298 s each on 16 vCPUs (AMD EPYC).", "r²SCAN+rVV10 levels of a slab (99 atoms): 93 s on 16 vCPUs (AMD EPYC)."]}